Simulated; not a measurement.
{"formula": "Zr4PTe5", "space_group": "C2/m", "property": "optical response and colour of a metal", "method": {"name": "r²SCAN+rVV10", "program": "dft", "known_error": "In our tests on 21 metals, its reflectance near 633 nm missed the measured one by 4 percentage points in the median, but by 19 to 28 in copper, TiN and AuAl₂, and in an earlier test by 38 in VN."}, "notes": ["The spectrum is that of independent particles, without local fields or spin–orbit coupling. The free electrons' damping isn't calculated, but taken as 0.1 eV. The transitions between bands are smeared by 0.1 eV, and their lifetimes, which would smooth peaks and dips, are left out.", "A reflectance is a flat surface's at normal incidence, and the colour is that of its mirror reflection in daylight. They and ε are means over polarisations. The film is free-standing and has that mean ε, and the sunlight is AM1.5G. The sphere is far smaller than the wavelength, and a value for a range is a mean over photon energy. The dip is the lowest clear local minimum from 390 to 750 nm, and its place is only rough.", "The lowest plasmon is taken as the first energy at which ε₁ rises through zero with an ε₂ under 2, or under 5 if that zero is sharp. The strongest peak of energy loss can lie far higher. Over 8 eV ε₁ often grazes zero, so the plasmon can be many eV wide, and another zero could have counted. Its energy hasn't been tested against measurement."], "values": {"unscreened_plasma_energy_of_free_electrons_eV": 2.26, "least_unscreened_plasma_energy_over_polarisations_eV": 1.05, "polarisation_of_plasmon_and_onset": "in the direction in which the crystal conducts best", "lowest_plasmon_eV": 18.12, "interband_onset_eV": null, "reflectance_percent": {"450 nm": 33, "550 nm": 43, "633 nm": 50, "650 nm": 50}, "permittivity_at_633_nm": {"ε1": 2.6, "ε2": 18}, "dip_in_reflectance": {"wavelength_nm": 440, "reflectance_percent": 32}, "interband_ε2": {"0.5 eV": 15, "0.75 eV": 11, "1 eV": 13, "1.25 eV": 11, "1.5 eV": 18, "2 eV": 17, "3 eV": 8.3, "5 eV": 9.4}, "colour_CIELAB": {"L*": 72, "a*": 1, "b*": 12, "C*": 12}, "sunlight_absorbed_by_an_opaque_piece_percent": 55, "daylight_through_a_10_nm_film_percent": 34, "width_of_hyperbolic_range_eV": 0.32, "absorption_of_a_small_sphere_in_water_um2_per_um3": {"400 to 700 nm": 17, "700 to 1350 nm": 4.5}, "mean_interband_ε2_from_800_to_2500_nm": 12}, "structure": {"cell": {"a": 17.473, "b": 3.87, "c": 8.049, "beta": 102.32}, "sites": [["Zr", "4i", 0.1497, 0, 0.072], ["Zr", "4i", 0.4991, 0, 0.2188], ["P", "2a", 0, 0, 0], ["Te", "2c", 0, 0, 0.5], ["Te", "4i", 0.3283, 0, 0.1844], ["Te", "4i", 0.3338, 0, 0.6585]], "relaxed_in": "r²SCAN+rVV10", "starting_structure": "a calculated one from the Alexandria database"}, "ground_state": {"method": "r²SCAN+rVV10", "program": "dft", "energy_above_hull_meV_per_atom": 15, "magnetic_order": "none"}, "notes_on_the_results": {"notes": ["The free electrons' plasma energy is 2.26 eV (3.3 along b, 1.8 along a and 1.1 perpendicular to the ab plane). The plasmon is given for light polarised in the direction in which the crystal conducts best. That polarisation's ε₁ first rises through zero at 1.09 eV, but with an ε₂ of 15 that is too damped to count as a plasmon. The lowest zero that is sharp, or has little loss, is the plasmon at 18.12 eV.", "Up to 8 eV, the mean ε₂ of the transitions between bands has local peaks of 21 at 1.7 eV and 11 at 4.0 eV. For light polarised in the direction in which the crystal conducts best, the ε₂ of the transitions between bands is already over 1 at 0.3 eV, the lowest energy that is looked at, so no onset is given. A clear window, in which it stays under 1 just above the plasmon, is looked for only where the plasmon lies under 5 eV.", "At 633 nm, depending on the polarisation, the reflectance runs from 47 to 52%, a contrast of 5 points.", "The absorption of a small sphere of it in water has no strong, clear peak between 0.5 and 5 eV, but rises to 46 μm² per μm³ by 5 eV. The sphere's plasmon needs ε₁ near −3.5 and a small ε₂.", "From 0.33 eV to 0.65 eV the crystal is hyperbolic: ε₁ is negative for one polarisation and positive for another, and in both larger in size than ε₂. The loss matters least at 0.53 eV, where ε is −35 + 23i along b and 17 + 11i nearly perpendicular to the ab plane. Its lower end is set by the positive ε₁, and just beyond it ε is 14 + 14i nearly perpendicular to the ab plane. Its upper end is set by the negative ε₁, and just beyond it ε is −16 + 17i along b."]}, "run_times": {"this_property": ["r²SCAN+rVV10 single point with independent-particle optics (10 atoms, 240 k-points, 93 empty bands, k·p interpolation between the k-points): 19 min on 16 vCPUs (AMD EPYC)."]}}